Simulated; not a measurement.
{"formula": "BaO2", "space_group": "I4/mmm", "property": "the electronic and static permittivities, Born charges and optical vibrations at Γ", "method": {"name": "the dielectric response, starting from the crystal as relaxed in HSE06+D3", "program": "our DFT code", "run_in": "HSE06+D3", "as_run": ["Our DFT code calculated the response to a field and the vibrations at Γ by perturbation theory in HSE06+D3, for the relaxed crystal."], "by_quantity": ["birefringence: HSE06+D3, of the electrons alone, at long wavelengths; in size", "refractive index: HSE06+D3, of the electrons alone, at long wavelengths"], "in_general": "Perturbation theory gives the electronic permittivity and, except in most magnets, the Born charges. Where it can't take the ground state's functional, another stands in. Harmonic vibrations give the ions' part. Against measurements, r²SCAN's electronic permittivity was typically 5% off (HSE06's 2%), at worst 31% high or 66% low, and the top frequency 3%. Across 120 crystals, r²SCAN's static permittivity was typically 4% off below 20, and 21% above. Our DFT code gives the electrons' response and force constants. A repeat uses VASP. Our own scripts take slopes where runs give only forces or Berry phases, impose symmetry and sum rules, find the modes, and apply Gonze and Lee's formulas."}, "notes": ["Our DFT code calculated the response to a field and the vibrations at Γ by perturbation theory in HSE06+D3, for the relaxed crystal."], "values": {"electronic_permittivity": 3.27, "static_permittivity": 13.6, "refractive_index": 1.807, "birefringence": 0.076, "lowest_optical_vibration_at_Γ_in_cm⁻¹": 175, "highest_vibration_at_Γ_without_the_longitudinal_shift_in_cm⁻¹": 973, "highest_vibration_at_Γ_with_the_longitudinal_shift_in_cm⁻¹": 973}, "structure": {"cell": {"a": 3.764, "c": 6.763}, "sites": [["Ba", "2a", 0, 0, 0], ["O", "4e", 0, 0, 0.3925]], "relaxed_in": "HSE06+D3", "starting_structure": "a measured one from the Crystallography Open Database"}, "notes_on_the_results": {"notes": ["Electronic permittivity ε∞, with the ions held: 3.17 in the plane of a and b and 3.45 along c, with a mean of 3.27. Well below the gap and above the vibrations, the mean gives a refractive index of 1.807, and the birefringence is 0.076, with the higher index for a field along c.", "Born charges in e, as means over directions: Ba +2.87, O −1.43.", "Static permittivity, with the ions free and the cell held: 14.1 in the plane of a and b and 12.5 along c, with a mean of 13.6. Of the 10.3 that the ions add to the mean, 7.30 comes from the vibration at 175 cm⁻¹ (kinetic energy 81% O and 19% Ba) and 3.00 from that at 184 cm⁻¹ (81% O and 19% Ba). The polar vibrations' mean frequency, weighted by what each adds and taken over inverse squares, is 178 cm⁻¹.", "Optical vibrations at Γ, without the longitudinal shift, in cm⁻¹: 175* (×2), 184*, 201 (×2), 973. Those marked * are infrared-active. The lowest one's kinetic energy is 81% O and 19% Ba, and the highest one's 100% O. With the field that a long polar wave brings, the polar vibrations reach 369 cm⁻¹ at most, so the highest frequency is still the 973 of one that isn't polar."]}, "run_times": {"this_calculation": ["Our DFT code, HSE06+D3 DFPT Γ-point phonons with their ground state (3 atoms, 7×7×7 k-mesh): 2.9 min on 16 vCPUs (Intel Xeon).", "Our DFT code, HSE06 single point (3 atoms, 5×5×5 k-mesh): 6 s on 16 vCPUs (AMD EPYC).", "Our DFT code, HSE06 DFPT permittivity and Born charges with their ground state (3 atoms, 5×5×5 k-mesh, 6×6×6 k-mesh for the field's response in a reduced basis, 4×4×4 k-mesh for the exact exchange in that response): 70 s on 16 vCPUs (AMD EPYC).", "Together these used 67 vCPU-minutes."]}}